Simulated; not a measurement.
{"film": "amorphous In–Zn oxide (In:Zn = 2:1)", "defect": "one F in place of an O", "series": "F atoms in place of O in amorphous In–Zn oxide (In:Zn = 2:1), from site to site", "method": "Plane-wave PAW DFT in our DFT code, at the one k-point (¼, ¼, ¼) and at the film's own fixed lattice. r²SCAN found the structures, with the middle of a smooth cutoff at 330 eV in the searches and then at 540 eV. HSE06, DD-PBE0 and HISS are single points at those structures, at 510 eV. DD-PBE0 has 1/ε∞ = 0.246 of exact exchange, by the film's calculated ε∞, and HISS is a double range-separated hybrid. An even number of electrons was relaxed without spin, and then tested for a lower magnetic state in r²SCAN, but not in the hybrids. \"HSE06, relaxed\" is no single point, but has each structure converged again in HSE06. At each charge DFT relaxed starting structures about the site. Where a first round of those gave a form of the wanted sort, with an even number of electrons, a learned potential proposed more. The lowest form of that sort was taken, which needn't be the lowest in the cell. Where hops were searched, it then settled, step by step, into any lower minimum that it reaches with its charge kept, either over less than 0.2 eV or, if that minimum is no hop away, by a way no higher than its lowest hop. The film wasn't annealed about it. At +1 it's the ion F⁻ at the chosen O's site, or within 2.5 Å of it. At −1, r²SCAN searched for a form that traps two further electrons on metals, of which one lies within 4.2 Å of that site or of the ion. Where there is none, or the level (+1/−1) lies over the conduction edge, it's a shallow donor as far as this search shows, and any such trap is at most metastable. Its starts had the ion at or beside its site, so that form and level are for an ion that has had no time to diffuse away. Parting into a neutral vacancy and a distant ion is often lower, and is estimated apart, where both were calculated. That adds the vacancy's formation energy to that of the added ion that is its cell's lowest in r²SCAN, with no interaction or barrier. Charge 0 wasn't searched, since all three traps of one electron that we tested gave it to the band in a larger cell. A formation energy has the Fermi level at the same method's conduction edge, counts F from ½F₂ and O from ½O₂ at rest, and has Kumagai and Oba's correction for a charge's images. A level (q/q′) is the Fermi level at which those charges' lowest forms tie. Unless they say otherwise, levels are counted from the same method's conduction edge in the perfect cell, with its atoms at rest, so a positive one is in the band. The valence edge is that cell's highest filled level, and a level under it means that the holes would rather be in the band. Two charges' forms may lie at different places, and what is calculated from both then includes the energy of that move. The edges are from a 2×2×2 mesh through Γ. Electrons that spread over more than a quarter of the atoms are the band's, and give no value. Atoms' charges and spins, lengths and harmonic wavenumbers are r²SCAN's, the last with all but the defect's own atoms held. A free energy adds the ideal gases, those atoms' modes and an O₂'s spin states, less the chosen O's three modes for each O of the film that those atoms include or replace, and no other change in the film's vibrations or edges. To see whether the glass itself had relaxed, each of r²SCAN's forms was undone and relaxed, which can miss a gain. A form one hop away wasn't, and may include one. It's the end of a hop that was recorded, and others may end lower. In, Ga and Zn count as bonded to O, F or N within 2.65, 2.35 and 2.5 Å, and to Cl within 0.35 more. Two anions are bonded within 2.1 Å, or 2.3 with Cl. A metal's count of O leaves out an added O₂. Its bond to O is broken or made if it passes that length by 0.15 Å on both sides. Coordinates are in Å from the middle of the defect's anions, or from the O that has most of a lone hole, as are a form's distances to the chosen site and to other forms. The film's change leaves out any atom that is added or taken out, with its bonds.", "film's_making": "The film is modelled by 8 cubic, periodic and stoichiometric cells of 168 atoms, with no surface and no hydrogen of their own. A learned potential cooled each from a melt, at 30 K/ps from 1,900 to 700 K, at no pressure. Most compositions were cooled more slowly, but those like this one then tend to crystallise. r²SCAN relaxed the cells to zero pressure, though a cube keeps a shear stress of about 1 GPa, and aged them: it put a vacancy (neutral, and +2) or a proton at each O, or a hydride beside each metal atom, relaxed, undid that and relaxed again, and kept any form that was over 0.04 eV lower with no O–O or metal–metal bond. A wider search can still find lower ones. A sputtered or ALD film isn't made so, and its structure may differ.", "known_errors": "At 30 sites of ten such defects in three compositions, r²SCAN's search was repeated with up to twice the starts and other random shakes. Of their 55 forms, 51 kept their energy within 0.05 eV. The other four differed by 0.3 to 0.5 eV (20 to 35% of r²SCAN's mean gap), two each way, so a search can miss a lower form. The two that fell were among the five traps beside F or Cl, so the level (+1/−1) may well be too high, there by 0.15 eV. In cells four times as large, relaxed again in r²SCAN at the lower cutoff and with no new search, 55 formation energies moved by 0.13 eV, and 39 levels by 0.12 (root mean squares; both about 9% of that gap). Those of charged added O, of two holes and of two trapped electrons moved by up to 0.5. At the same structures, 16 r²SCAN levels differed in VASP by 0.04 eV, and 47 formation energies by 0.08 (root mean squares; 3 and 6% of that gap). From each method's conduction edge, 27 two-electron levels of added O, and of N, F or Cl in an O's place, lay on average 0.60 eV higher in r²SCAN than in the RPA with G₀W₀'s edge, and 0.42 higher in HSE06 (20 and 14% of G₀W₀'s gap). DD-PBE0's and HISS's differed from the RPA's by 2 and 4% of it (root mean squares).", "lab_check": "No energy or level of this defect in an amorphous film was compared with a measurement, so those and their trends with composition are unchecked. In crystals, the enthalpies of making ZnF₂ and GaF₃ from their metals' oxides and F₂, with O₂ given off, were compared with measured ones, at 298 K and with r²SCAN's harmonic modes. HSE06's were 2.5% off (0.05 eV for each F; a root mean square), within our bar of 0.2 eV, r²SCAN's and DD-PBE0's 3%, and HISS's 6%. In crystalline In₂O₃ and ZnO, r²SCAN's search found no form that traps further electrons. That agrees with measured films of In₂O₃ and (Mg,Zn)O, in which F is a shallow donor, though most of their F gives no carrier. HSE06's gap of amorphous InGaZnO₄ is 21% under measured ones, and DD-PBE0's and HISS's are 8 to 9% over.", "cell": {"atoms": "In48 Zn24 O96", "side_Å": 13.05, "film's_density_g/cm³": 6.48}, "site": "cell 1, site 95 (In3), an O that was chosen at random, apart from its cell's others", "that_O_in_the_perfect_film": {"its_metals_(and_how_many_O_each_has)": "In at 2.05 Å (4 O), In at 2.11 Å (6 O), In at 2.13 Å (5 O)", "Bader_charge_e": -1.29, "electron's_potential_energy_over_the_mean_at_O_eV": -0.11, "atoms_within_3.5_Å_of_it_xyz": "O 0.00 0.00 0.00; In -1.67 1.17 -0.15; In 2.10 -0.12 0.16; In -0.59 -2.04 -0.14; O 1.55 -2.32 0.07; O 1.79 0.49 2.25; O -1.73 -0.02 2.45; O -1.76 1.00 -2.26; In 0.10 -0.82 3.09; O -0.78 -2.32 -2.21; O 2.66 -0.48 -1.90; O -0.56 -2.65 1.95; O -2.63 -2.15 -0.08"}, "cell's_gap_eV": {"r²SCAN": 0.94, "HSE06": 1.98, "DD-PBE0": 2.62, "HISS": 2.84, "HSE06, relaxed": 2.05}, "calculated_static_permittivity_in_the_correction": 14.2, "charges": [{"charge": "+1", "starting_structures": "26", "it_is": "a fluoride ion", "its_anions": [{"atom": "F", "its_metals_(and_how_many_O_each_has)": "In at 2.11 Å (5 O), In at 2.13 Å (4 O)", "Bader_charge_e": -0.79}], "from_the_chosen_site_Å": 0.91, "film's_change": {"furthest_move": "Zn by 1.26 Å", "move_over_0.5_Å": "1 Zn, 4 O and 1 In", "bonds_broken": "2 In–O and 2 Zn–O", "bonds_made": "4 In–O and 3 Zn–O"}, "atoms_within_3.5_Å_xyz": "F 0.00 0.00 0.00; In 1.86 -0.94 0.32; In -2.11 0.21 0.11; O 1.53 -0.36 2.41; O -2.11 0.16 -1.98; O -1.96 2.32 0.06; O -1.88 -0.70 2.31; O 2.39 -1.27 -1.74; O 1.15 -3.01 0.30; Zn -0.49 2.98 1.20; In 2.14 2.29 -0.83; O 3.23 0.71 0.00; O 1.37 2.83 1.03; O 0.92 2.04 -2.50; Zn -0.71 1.23 -3.12; O -0.55 -2.83 -1.97", "its_own_atoms'_wavenumbers_cm⁻¹": [453, 169, 126], "formation_energy_eV": {"r²SCAN": -1.55, "HSE06": -1.34, "DD-PBE0": -1.05, "HISS": -0.95, "HSE06, relaxed": -1.29}, "of_which_the_images'_correction_in_r²SCAN_eV": 0.13, "to_add_for_a_free_energy_eV": {"against": "1 bar of F₂ and 0.2 bar of O₂"}}, {"charge": "−1", "starting_structures": "46, of which 31 shared their charge with a band, or had no bond to hold it", "it_is": "a fluoride ion, with two electrons trapped near it", "its_anions": [{"atom": "F", "its_metals_(and_how_many_O_each_has)": "In at 2.16 Å (5 O), In at 2.21 Å (4 O), In at 2.44 Å (3 O)", "Bader_charge_e": -0.81}], "trapped_electrons": {"of_the_highest_filled_level": "In with 4 O has 17% (and gains 0.57 e), In with 3 O has 16% (and gains 0.45 e)", "closest_of_those_metals": "In–In at 2.81 Å, against 3.38 in the perfect film"}, "from_the_chosen_site_Å": 1.73, "film's_change": {"furthest_move": "O by 0.62 Å", "move_over_0.5_Å": "1 O and 1 Zn", "bonds_broken": "1 Zn–O", "bonds_made": "1 In–O and 1 Zn–O"}, "atoms_within_3.5_Å_xyz": "F 0.00 0.00 0.00; In 1.37 -1.54 0.65; In 1.55 1.45 -0.64; In -2.39 -0.36 0.32; O 0.79 2.40 1.12; O 0.59 0.97 -2.59; O 2.82 0.06 0.27; O 1.77 -1.89 -1.45; O 0.90 -0.95 2.69; O -2.44 1.73 0.27; O -2.56 -0.42 -1.81; Zn -0.89 3.07 0.52; In 0.61 1.19 3.06; Zn -1.29 0.54 -3.09; In -1.56 -3.04 0.49", "its_own_atoms'_wavenumbers_cm⁻¹": [327, 301, 177], "trapped_electrons'_Kohn–Sham_level_from_the_conduction_edge_eV": {"r²SCAN": -0.16, "HSE06": -0.68, "DD-PBE0": -1.3, "HISS": -1.18, "HSE06, relaxed": -0.81}, "formation_energy_eV": {"r²SCAN": -0.07, "HSE06": -0.16, "DD-PBE0": -0.44, "HISS": -0.29, "HSE06, relaxed": -0.2}, "of_which_the_images'_correction_in_r²SCAN_eV": 0.05, "to_add_for_a_free_energy_eV": {"against": "1 bar of F₂ and 0.2 bar of O₂", "100 °C": -0.06}}], "between_the_charges'_forms_in_r²SCAN_Å": {"+1 and −1": 0.9}, "levels_from_the_conduction_edge_eV": {"(+1/−1)": {"r²SCAN": 0.74, "HSE06": 0.59, "DD-PBE0": 0.31, "HISS": 0.33, "HSE06, relaxed": 0.54}}, "stablest_of_these_charges_at_the_conduction_edge,_before_any_hop": {"r²SCAN": "+1", "HSE06": "+1", "DD-PBE0": "+1", "HISS": "+1", "HSE06, relaxed": "+1"}, "those_methods_agree_on_it": true, "energy_of_filling_it_from_½F₂,_with_electrons_at_the_conduction_edge_eV": {"from charge 0 to +1": {"r²SCAN": -4.81, "HSE06": -4.49, "DD-PBE0": -4.21, "HISS": -4.65, "HSE06, relaxed": -4.44}, "from charge +2 to +1": {"r²SCAN": -4.37, "HSE06": -4.16, "DD-PBE0": -4.46, "HISS": -4.65, "HSE06, relaxed": -4.22}}, "if_it_parts_into_that_vacancy_and_a_distant_ion": {"added_ions_compared_in_this_cell": 2, "formation_energy_of_the_lowest_at_−1_eV": {"r²SCAN": -3.09, "HSE06": -2.9, "DD-PBE0": -3.21, "HISS": -3.5, "HSE06, relaxed": -2.94}}, "notes": ["At charge +1, this is the form into which it settled while its hops were searched, 0.08 eV under the first search's lowest in r²SCAN. ", "At charge +1, the film doesn't go back once the defect is undone, but in r²SCAN stays 0.10 eV over where it began.", "At charge −1, in r²SCAN, the highest filled level lies over the conduction edge or within 0.3 eV of it, so in a larger cell the band may take its electrons.", "In r²SCAN, HSE06, DD-PBE0, HISS and relaxed HSE06 it's a shallow donor here, unless the ion can leave its site behind, and this form at −1 is at most metastable."], "note_on_the_runs": "A run of rough relaxations has up to four, with the time of all and the steps of the longest.", "run_times": ["rough r²SCAN relaxations of a search, in our DFT code, 44 runs (168 atoms): 58 to 1,940 s each on 4 vCPUs (AMD EPYC, Intel Xeon).", "relaxations with a learned potential, and not DFT (168 atoms): 7 s on one shared H100.", "r²SCAN relaxation and single point, in our DFT code, 7 runs (168 atoms): 165 to 658 s each on 8 vCPUs (AMD EPYC, Intel Xeon).", "single points in HSE06, DD-PBE0, HISS, with the search for lower states, in our DFT code (168 atoms): 1,374 s on 16 vCPUs (AMD EPYC).", "HSE06 relaxation and single point, in our DFT code (168 atoms): 2,567 s on 16 vCPUs (Intel Xeon).", "r²SCAN force constants by finite differences, in our DFT code, 4 runs (168 atoms): 167 to 294 s each on 8 vCPUs (AMD EPYC, Intel Xeon).", "single points in HSE06, DD-PBE0, HISS, with the search for lower states, in our DFT code, 2 runs (168 atoms): 38 to 55 s each on one H100.", "HSE06 relaxation and single point, in our DFT code, 2 runs (168 atoms): 23 to 24 s each on one H100.", "the molecule F₂ in each method, with its modes, in our DFT code (2 atoms): 208 s on 8 vCPUs (AMD EPYC 9755).", "the molecule O₂ in each method, in our DFT code (2 atoms): 246 s on 8 vCPUs (AMD EPYC).", "single points in HSE06, DD-PBE0, HISS, with the search for lower states, in our DFT code (168 atoms): 57 s on one H200.", "HSE06 relaxation and single point, in our DFT code (168 atoms): 25 s on one H200.", "single points in r²SCAN, HSE06, DD-PBE0, HISS, with the search for lower states, in our DFT code (168 atoms): 126 s on one H200.", "single points in HSE06, with the search for lower states, in our DFT code (168 atoms): 40 s on one H200."]}